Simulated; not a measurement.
{"title": "Selective deposition: a molecule's loss from a full layer of EtOH [ethanol] on amorphous TiO₂ with 4.1 OH per nm², by H₂O [water]", "notation": "A star marks what is bound to the surface. Where an atom or a bond is called the face's, it may be the layer's.", "scope": "Only a few sorts of loss were searched, and “the by-product” is whatever leaves the layer. No other isomer of what leaves was searched.", "series": [{"series": "Selective deposition: a molecule's loss from a layer of EtOH [ethanol] on each surface, by H₂O [water]", "what_changes": "the surface"}, {"series": "Selective deposition: a molecule's loss from a layer of each inhibitor on amorphous TiO₂ with 4.1 OH per nm², by H₂O [water]", "what_changes": "the inhibitor"}, {"series": "Selective deposition: a molecule's loss from a layer of EtOH [ethanol] on amorphous TiO₂ with 4.1 OH per nm², by each co-reactant", "what_changes": "the co-reactant"}], "method": {"slab": "The slab is a free film of fixed area, which a learned potential quenched from the melt and r²SCAN+rVV10 relaxed. Its lower part is held, and its back is bare. r²SCAN+rVV10 chose the places of three split water molecules on top, and found none of the potential's annealed forms lower. It carries a layer of C₂H₅O from EtOH, held by O–Ti bonds, in place of some of the face's OH (EtOH + OH* → C₂H₅O* + H₂O), with 6 in the cell, or 4.1 per nm². Learned potentials proposed that packing, and it's full by our own criterion. For each sort of loss up to three molecules were tried, from the half that the potential finds better held (or the nearest pairs, for a disulfide), and the easiest is given. A weaker one may go sooner, and the last ones later. For this record DFT relaxed all but the 47 held atoms of the slab's 153 (Ti₃₆C₁₂H₃₀O₇₅), in a periodic cell of 13.00 by 13.00 Å at 120° (1.46 nm²) that is 30 Å high.", "dft": "Plane-wave PAW DFT, with a cutoff of 540 eV (around which the plane waves fade out), the Γ point alone, Gaussian smearing of 0.01 eV and a dipole correction. Each gas is one molecule in a box, at the same cutoff. Structures were converged on r²SCAN+rVV10's own forces, to 0.03 eV/Å unless a doubt says otherwise, by our optimiser, in which a learned potential only chooses the next point. Each energy is then a single point with a search for lower electronic states, magnetic ones included. The values in HSE06-D3(BJ), optB88-vdW, rev-vdW-DF2 and ωB97M-V are such single points on r²SCAN+rVV10's structures, and not those methods' own minima or saddles.", "search_for_poses": "The bound state is the lowest unreacted one that the searches for reactions met, so only places near the reacting sites were tried.", "search_for_reactions": "The sorts of reaction were chosen by rule, from the molecule's groups and the face's sites. Each was searched with the potential PET-MAD (PET-MAD-S 1.6, learned from r²SCAN without spin), with D3(BJ) added, from many docked starts at a few sites of each kind, by climbing from half-made bonds and by driving them. DFT followed the likeliest paths of the likeliest sorts, going by their tops and by how firmly their products are held. A product is its own path's, and a lower one may lie at another site. A saddle has a negative curvature in DFT, and was followed down on both sides. No barrier was searched for between the gas, the bound state and a path's own start. A lower path, or another reaction altogether, may exist.", "warnings": "The optimiser's points go through the program's interface for dynamics, which can warn of a trajectory's energy whenever the search jumps to an unrelated structure. A real change of electronic state at a given structure shows against its single point, and is then listed as a doubt.", "states": "All of these are r²SCAN+rVV10's, unless a key names another method. An atom's number is its place in the cell, and a bonded neighbour is any atom within about 1.3 times the sum of the covalent radii, which at a saddle can be a mere contact. Energies count from the surface before the step, with any arriving gas far away. An imaginary wavenumber is from DFT's curvature along a direction that the optimiser's model gave, so its size is a lower limit. A slab's gap and edges are those of the whole thin slab at its k-points, surface states and underside included, so they aren't the material's own. Where a molecule has no bound empty level, its LUMO is a state of its box. The dipole is the whole cell's, and is positive where its positive end is on top. Lists of vibrations hold the other atoms still, and so can give a smaller imaginary one. Positions are those of the molecule and the atoms that hold it, with the vacuum along +z."}, "known_errors": ["This method's transition states missed our check against measurements: r²SCAN+rVV10 put 18 of 19, mostly of small molecules on silicon and metals, lower against the gas than experiments do, and was off by 0.38 eV on average (76% of their mean size, or 3.7 decades in a rate at 250 °C), and rev-vdW-DF2 by 0.30 eV (59%). A second check judged r²SCAN+rVV10's mean errors by pass marks that we fixed beforehand. Its measurements are mostly of small molecules, and its desorptions mostly of weakly bound ones, near 200 K. The 55 free-energy barriers to desorption from metals were 22% off, mostly too high, which passes, but is no better than guessing one value for all (rev-vdW-DF2 was 30% off, mostly too low, and misses). Without Au and Ag r²SCAN+rVV10's error is 32%, which would miss. The 31 on bare oxides and graphite were 18% off, which passes (rev-vdW-DF2 was 29% off, and misses). The 20 prefactors of desorption were 1.5 decades off, mostly too high, which only just passes, but is no better than guessing one value for all. The 16 free-energy barriers to a first reaction on metals were 26% off, mostly too low, which misses (rev-vdW-DF2 was 26% off, mostly too low, and misses). The 14 free-energy barriers to a layer's decomposition on metals were 51% off, mostly too high, which misses, and is no better than guessing one value for all (rev-vdW-DF2 was 50% off, and misses). The worst was four times too high, in a perfect layer that left its fragments no free site, and 3 more layers gave no value. The 10 chances that a precursor reacts at a collision were 4.2 decades off, too high in 8, which misses, and is no better than guessing one value for all (rev-vdW-DF2 was 4.0 decades off, too high in 8, and misses). About half of those references are our estimates from the dose that saturates a face, whereas the calculation is for its best site. The 12 chances that H₂ or CH₄ reacts at a collision with a metal were 1.6 decades off, too high in 12, which passes (rev-vdW-DF2 was 1.0 decades off, too high in 10, and passes). The 43 full layers' densities were 27% off, which misses. On metals the outcome was right for 42 of 43 molecules that react on heating, and 18 of 27 that leave whole, which misses. Another 5 of its slowest cases hadn't ended. No rate was checked for a precursor of Mo, Ru or Hf, on a native oxide, or for any precursor on a layer.", "Outside the rates, energies are electronic ones, extrapolated to no smearing, with no zero-point, thermal or entropy terms and no spin–orbit coupling. They hold for this slab and coverage, and the slab's size wasn't varied for this case.", "The layer is one small, perfect patch, and its neighbours' rearranging adds noise to every energy. A molecule beside a gap, a step or an earlier loss may go much sooner. One that has made further bonds to the face or to its neighbours, which this layer leaves out, may go much later.", "These are calculated steps on ideal slabs, and no forecast of whether or where a film grows, even where the methods agree. A rule that we built on such steps called 22 of 50 published cases of selective deposition rightly (44%), where always saying “no selectivity” gets 25."], "doubts": ["Some of these results are doubtful; see the notes after them."], "binding": {"value": {"quantity": "adsorption energy, which is negative where it binds. With its sign turned it's the barrier to desorption, if none lies in the way of adsorption", "eV": {"r²SCAN+rVV10": -0.87, "HSE06-D3(BJ)": -0.77, "optB88-vdW": -0.78, "rev-vdW-DF2": -0.71, "ωB97M-V": -0.84}, "agreement": "The slab's 5 methods with dispersion agree on the sign, and span 0.16 eV, or 18% of r²SCAN+rVV10's value."}, "held_by": "1 bond between its O and the face's Ti and 1 hydrogen bond between its H and the face's O", "shortest_distances_Å": {"its O to the face's Ti": 2.24, "its H to the face's O": 1.59}, "its_most_stretched_bond": "O–H, by 5%", "states": {"the surface alone": {"bonded_neighbours_Å": {"Ti28": "O87 1.80, O14 1.82, O38 1.82, O124 2.03, O132 2.12", "O148": "C147 1.40, Ti98 1.85"}, "bader_charges_e": {"Ti28": 2.29, "O148": -1.14}, "gap_eV": {"r²SCAN+rVV10": 2.99, "HSE06-D3(BJ)": 4.15}, "band_edges_from_the_vacuum_eV": {"r²SCAN+rVV10": {"highest_filled": -6.23, "lowest_empty": -3.24}, "HSE06-D3(BJ)": {"highest_filled": -6.97, "lowest_empty": -2.81}}, "dipole_e_Å": 1.33}, "the free molecule": {"bonded_neighbours_Å": {"O154": "H155 0.96, H156 0.96", "H155": "O154 0.96"}, "bader_charges_e": {"O154": -1.13, "H155": 0.57}, "homo_lumo_gap_eV": {"r²SCAN+rVV10": 7.22, "HSE06-D3(BJ)": 7.97}}, "the bound molecule": {"bonded_neighbours_Å": {"Ti28": "O87 1.81, O38 1.84, O14 1.86, O124 2.09, O132 2.14, O154 2.24", "O148": "C147 1.42, Ti98 1.92", "O154": "H156 0.96, H155 1.01, Ti28 2.24", "H155": "O154 1.01"}, "bader_charges_e": {"Ti28": 2.33, "O148": -1.21, "O154": -1.22, "H155": 0.64, "sum over the atoms from the gas": 0.01}, "gap_eV": {"r²SCAN+rVV10": 3.13, "HSE06-D3(BJ)": 4.32}, "dipole_e_Å": 1.38}}, "vibrations": {"method": "r²SCAN+rVV10, harmonic, with imaginary wavenumbers written as negative", "moving_atoms": "H2O2", "zero_point_energy_less_the_reactants_eV": 0.11, "wavenumbers_per_cm": [3802, 2890, 1636, 1065, 821, 626, 490, 439, 342, 285, 247, 165]}, "positions_Å": "O14 3.60 10.82 14.40; Ti28 2.82 10.15 15.94; O38 4.24 9.14 16.53; O87 1.67 8.90 15.32; Ti98 0.00 8.20 15.20; O124 3.33 11.85 17.05; O132 1.33 11.66 15.70; C147 -1.29 8.84 18.00; O148 -0.27 8.51 17.09; O154 1.93 9.58 17.93; H155 1.10 9.07 17.68; H156 2.57 8.94 18.26"}, "reactions": [{"sort": "the group's replacement by the co-reactant", "equation": "C₂H₅O* + H₂O → EtOH + OH*", "reacting_bonds": {"where_the_path's_search_began": "at a Ti atom bonded to five O, for the first molecule that was tried", "bonds_to_form": ["H155–O148", "O154–Ti98"], "bonds_to_break": ["O154–H155"], "bonds_free_to_break_or_stay": ["O148–Ti98"]}, "outcome": "One saddle was found on the path.", "values": [{"quantity": "barrier, from the bound molecule to the highest saddle", "eV": {"r²SCAN+rVV10": 0.8, "HSE06-D3(BJ)": 0.81, "optB88-vdW": 0.83, "rev-vdW-DF2": 0.78, "ωB97M-V": 0.88}, "agreement": "The slab's 5 methods with dispersion span 0.10 eV, or 12% of r²SCAN+rVV10's value."}, {"quantity": "energy of the highest saddle, from the reactants apart", "eV": {"r²SCAN+rVV10": -0.07, "HSE06-D3(BJ)": 0.04, "optB88-vdW": 0.05, "rev-vdW-DF2": 0.07, "ωB97M-V": 0.05}, "agreement": "The slab's 5 methods with dispersion disagree on the sign, and span 0.14 eV, about a value near zero."}, {"quantity": "reaction energy with all the products on the surface, from the reactants apart", "eV": {"r²SCAN+rVV10": -0.4, "HSE06-D3(BJ)": -0.32, "optB88-vdW": -0.27, "rev-vdW-DF2": -0.21, "ωB97M-V": -0.41}, "agreement": "The slab's 5 methods with dispersion agree on the sign, and span 0.20 eV, or 50% of r²SCAN+rVV10's value."}, {"quantity": "reaction energy with the by-product in the gas, from the reactants apart", "eV": {"r²SCAN+rVV10": 0.34, "HSE06-D3(BJ)": 0.32, "optB88-vdW": 0.48, "rev-vdW-DF2": 0.36, "ωB97M-V": 0.36}, "agreement": "The slab's 5 methods with dispersion agree on the sign, and span 0.16 eV, or 47% of r²SCAN+rVV10's value."}, {"quantity": "desorption energy of the by-product, which includes the surface's relaxation afterwards, with no barrier searched for", "eV": {"r²SCAN+rVV10": 0.74, "HSE06-D3(BJ)": 0.64, "optB88-vdW": 0.75, "rev-vdW-DF2": 0.58, "ωB97M-V": 0.77}, "agreement": "The slab's 5 methods with dispersion agree on the sign, and span 0.19 eV, or 26% of r²SCAN+rVV10's value."}], "states": [{"state": "the path's start", "is": "a minimum", "energy_eV": -0.74, "lengths_Å": {"H155–O148": 3.64, "O154–Ti98": 2.3, "O154–H155": 0.97, "O148–Ti98": 1.83}}, {"state": "the saddle", "is": "a saddle", "energy_eV": -0.07, "lengths_Å": {"H155–O148": 1.19, "O154–Ti98": 2.12, "O154–H155": 1.23, "O148–Ti98": 2.1}, "angles_deg": {"O154–H155–O148": 144, "Ti98–O148–H155": 76, "H155–O154–Ti98": 74, "O148–Ti98–O154": 66}, "imaginary_wavenumber_per_cm": 932, "bonded_neighbours_Å": {"Ti98": "O87 1.80, O11 1.84, O70 1.88, O148 2.10, O154 2.12, O140 2.21, H155 2.14", "O148": "H155 1.19, C147 1.42, Ti98 2.10", "O154": "H156 0.96, H155 1.23, Ti98 2.12", "H155": "O148 1.19, O154 1.23, Ti98 2.14"}, "bader_charges_e": {"Ti98": 2.35, "O148": -1.21, "O154": -1.22, "H155": 0.62}, "gap_eV": {"r²SCAN+rVV10": 3.01, "HSE06-D3(BJ)": 4.25}, "dipole_e_Å": 1.34}, {"state": "the path's end", "is": "a minimum", "energy_eV": -0.4, "lengths_Å": {"H155–O148": 0.97, "O154–Ti98": 1.91, "O154–H155": 2.12, "O148–Ti98": 2.27}, "bonded_neighbours_Å": {"Ti98": "O87 1.80, O70 1.85, O154 1.91, O11 1.94, O140 2.24, O148 2.27", "O148": "H155 0.97, C147 1.44, Ti98 2.27", "O154": "H156 0.96, Ti98 1.91", "H155": "O148 0.97"}, "bader_charges_e": {"Ti98": 2.35, "O148": -1.16, "O154": -1.18, "H155": 0.6}, "gap_eV": {"r²SCAN+rVV10": 3.17, "HSE06-D3(BJ)": 4.37}, "dipole_e_Å": 1.51}, {"state": "the surface after the step", "is": "a minimum", "lengths_Å": {"O154–Ti98": 1.89}, "bonded_neighbours_Å": {"Ti98": "O11 1.81, O87 1.83, O70 1.86, O154 1.89, O140 2.20", "O154": "H156 0.96, Ti98 1.89"}, "bader_charges_e": {"Ti98": 2.32, "O154": -1.17}, "gap_eV": {"r²SCAN+rVV10": 3.24, "HSE06-D3(BJ)": 4.42}, "band_edges_from_the_vacuum_eV": {"r²SCAN+rVV10": {"highest_filled": -6.53, "lowest_empty": -3.29}, "HSE06-D3(BJ)": {"highest_filled": -7.28, "lowest_empty": -2.86}}, "dipole_e_Å": 1.29}, {"state": "the leaving gas", "is": "a molecule of C₂H₆O", "lengths_Å": {"H155–O148": 0.96}, "bonded_neighbours_Å": {"O148": "H155 0.96, C147 1.43", "H155": "O148 0.96"}, "bader_charges_e": {"O148": -1.11, "H155": 0.56}, "homo_lumo_gap_eV": {"r²SCAN+rVV10": 6.35, "HSE06-D3(BJ)": 6.97}}], "vibrations_at_its_top": {"method": "r²SCAN+rVV10, harmonic, with imaginary wavenumbers written as negative", "moving_atoms": "C2H8O2Ti", "zero_point_energy_less_the_reactants_eV": 0.01, "wavenumbers_per_cm": [3822, 3097, 3090, 3030, 3015, 2998, 2950, 1732, 1502, 1484, 1474, 1456, 1393, 1378, 1303, 1301, 1166, 1149, 1117, 1083, 918, 798, 682, 610, 562, 503, 484, 379, 363, 301, 283, 248, 212, 197, 168, 126, 89, 56, -938]}, "positions_Å": {"the saddle": "O11 -1.12 9.09 14.02; O70 0.60 7.00 13.86; O87 1.41 9.13 15.38; Ti98 -0.08 8.14 15.20; O140 -1.68 6.68 15.64; C146 -2.71 9.70 18.47; C147 -2.44 9.27 17.04; O148 -1.07 9.04 16.82; H149 -2.15 10.61 18.72; H150 -2.40 8.92 19.17; H151 -3.77 9.89 18.62; H152 -3.03 8.37 16.82; H153 -2.77 10.04 16.34; O154 0.45 7.32 17.09; H155 -0.40 8.19 17.32; H156 1.34 7.61 17.33", "the surface after the step": "O11 -0.94 9.33 14.27; O70 0.57 6.96 13.83; O87 1.66 8.95 15.33; Ti98 0.04 8.11 15.20; O140 -1.71 6.86 15.63; O154 0.03 7.96 17.07; H156 0.88 8.16 17.49"}}], "rates": {"about": "Rates are by transition-state theory, from each named method's energies on r²SCAN+rVV10's structures, with a value for each temperature. The spread is the range of the methods' logarithms. rev-vdW-DF2 and optB88-vdW are close kin, so their agreement shows little. Gases are ideal, with their translation, rigid rotation, symmetry number and spin. Calculated vibrations are r²SCAN+rVV10's harmonic ones, of the whole molecule and of the surface's light atoms that it engages. A small imaginary one counts as real, and any under 50 cm⁻¹ is raised to that. Every site is taken to cover 0.2 nm², to match the calculated one, to ignore its neighbours and to trap each molecule that strikes it while it's empty. Desorption follows from that by detailed balance. “At once” marks a constant over kT/h, about 10¹³ s⁻¹, where this theory fails and no spread is given. A reaction's rate is how fast an unreacted site is converted for good, if that were its only reaction. A layer's group that leaves as a molecule counts as lost only once it's in the gas. The rate includes the wait for a molecule, so it can't exceed the collisions, and methods that all reach that limit may still differ on the barrier. Tunnelling, other conformers and a weakly bound molecule's free gliding are left out, so the spread isn't the whole error. These are single steps on an ideal face, and not rates of growth.", "celsius": [150, 250, 350, 450], "gas_pressure_Pa": 10, "log10_collisions_with_a_site_per_second": [4.8, 4.7, 4.7, 4.7], "the_whole_molecule": {"vibrations": "calculated", "entropy_of_adsorption_J_per_mol_K_at_250_C_and_1_bar": -156, "desorption": {"log10_prefactor_per_second_at_250_C": 16.7, "arrhenius_activation_energy_eV_at_250_C": {"r²SCAN+rVV10": 0.77, "rev-vdW-DF2": 0.61, "optB88-vdW": 0.68, "HSE06-D3(BJ)": 0.67, "ωB97M-V": 0.74}, "log10_rate_constant_per_second": {"r²SCAN+rVV10": [7.5, 9.3, 10.4, 11.3], "rev-vdW-DF2": [9.4, 10.8, 11.7, 12.4], "optB88-vdW": [8.5, 10.1, 11.1, 11.9], "HSE06-D3(BJ)": [8.6, 10.2, 11.2, 12.0], "ωB97M-V": [7.9, 9.6, 10.7, 11.5], "spread": [1.9, 1.5, 1.3, 1.1]}}, "log10_share_of_sites_taken_if_it_did_not_react": {"r²SCAN+rVV10": [-2.7, -4.5, -5.7, -6.6], "rev-vdW-DF2": [-4.6, -6.1, -7.0, -7.7], "optB88-vdW": [-3.7, -5.4, -6.4, -7.2], "HSE06-D3(BJ)": [-3.9, -5.5, -6.5, -7.3], "ωB97M-V": [-3.1, -4.8, -6.0, -6.8], "spread": [1.9, 1.6, 1.3, 1.1]}}, "reactions": [{"equation": "C₂H₅O* + H₂O → EtOH + OH*", "vibrations": "calculated", "over_its_transition_state_from_the_bound_molecule": {"log10_prefactor_per_second_at_250_C": 12.8, "arrhenius_activation_energy_eV_at_250_C": {"r²SCAN+rVV10": 0.71, "rev-vdW-DF2": 0.69, "optB88-vdW": 0.75, "HSE06-D3(BJ)": 0.73, "ωB97M-V": 0.8}, "log10_rate_constant_per_second": {"r²SCAN+rVV10": [4.3, 5.9, 7.0, 7.8], "rev-vdW-DF2": [4.5, 6.1, 7.2, 8.0], "optB88-vdW": [3.9, 5.6, 6.7, 7.6], "HSE06-D3(BJ)": [4.2, 5.8, 6.9, 7.7], "ωB97M-V": [3.3, 5.1, 6.3, 7.2], "spread": [1.2, 1.0, 0.9, 0.8]}}, "log10_reverse_rate_constant_per_second": {"r²SCAN+rVV10": [10.2, 10.7, 11.0, 11.3], "rev-vdW-DF2": [10.7, 11.1, 11.4, 11.6], "optB88-vdW": [10.3, 10.8, 11.1, 11.3], "HSE06-D3(BJ)": [9.9, 10.4, 10.8, 11.1], "ωB97M-V": [8.6, 9.4, 10.0, 10.4], "spread": [2.1, 1.7, 1.4, 1.2]}, "desorption_of_its_by_product": {"log10_prefactor_per_second_at_250_C": 17.6, "arrhenius_activation_energy_eV_at_250_C": {"r²SCAN+rVV10": 0.62, "optB88-vdW": 0.63, "HSE06-D3(BJ)": 0.52, "ωB97M-V": 0.65}, "log10_rate_constant_per_second": {"r²SCAN+rVV10": [10.2, 11.7, 12.6, "at once"], "rev-vdW-DF2": [12.1, "at once", "at once", "at once"], "optB88-vdW": [10.1, 11.5, 12.5, 13.2], "HSE06-D3(BJ)": [11.4, 12.6, "at once", "at once"], "ωB97M-V": [9.8, 11.4, 12.4, 13.0], "spread": [2.3, null, null, null]}}, "log10_chance_that_a_colliding_molecule_reacts_before_it_leaves": {"r²SCAN+rVV10": [-3.4, -3.4, -3.4, -3.4], "rev-vdW-DF2": [-4.9, -4.7, -4.6, -4.4], "optB88-vdW": [-5.1, -4.6, -4.4, -4.3], "HSE06-D3(BJ)": [-4.5, -4.4, -4.3, -4.2], "ωB97M-V": [-4.6, -4.5, -4.4, -4.3], "spread": [1.7, 1.3, 1.2, 1.0]}, "log10_rate_per_site_per_second": {"r²SCAN+rVV10": [1.3, 1.4, 1.3, 1.2], "rev-vdW-DF2": [-0.1, 0.0, 0.1, 0.2], "optB88-vdW": [-0.3, 0.2, 0.3, 0.4], "HSE06-D3(BJ)": [0.3, 0.3, 0.4, 0.5], "ωB97M-V": [0.2, 0.3, 0.3, 0.4], "spread": [1.6, 1.4, 1.2, 1.0]}}]}, "notes_on_the_results": {"doubts": ["This is one patch of 1.5 nm² of one glass, whose sites differ from each other and from other patches'. It has a hollow about 5 Å deep. In r²SCAN+rVV10 its three water molecules gain 1.35, 1.05 and 0.44 eV in turn, so the last is too weakly bound to stay even in moist air, and the second would probably desorb in a hot, dry reactor.", "The layer is crowded, in that its weakest molecule gains 0.5 eV less than a lone one in r²SCAN+rVV10. Any one molecule's loss can relieve that, so a fast loss may only thin the layer."]}, "run_times": ["r²SCAN+rVV10 relaxation, with the learned potential PET-MAD choosing the steps, 5 runs (147 to 156 atoms): 54 to 288 s each on 16 vCPUs (AMD EPYC, Intel Xeon).", "r²SCAN+rVV10 single point, with a search for lower electronic states, 8 runs (147 to 156 atoms): 112 to 320 s each on 16 vCPUs (AMD EPYC, Intel Xeon).", "r²SCAN+rVV10 relaxation of a molecule in the DFT code, with the learned potential PET-MAD choosing the steps, 2 runs (3 to 9 atoms): 14 to 23 s each on 8 vCPUs (AMD EPYC, Intel Xeon).", "r²SCAN+rVV10 single point of a molecule in the DFT code, with a search for lower electronic states, 2 runs (3 to 9 atoms): 15 to 91 s each on 8 vCPUs (AMD EPYC, Intel Xeon).", "search for the step's paths with the learned potential PET-MAD and D3(BJ) (156 atoms): 5,216 s on 32 vCPUs (AMD EPYC).", "r²SCAN+rVV10 search for saddles and their ends in the DFT code, with the learned potential PET-MAD choosing the steps (156 atoms): 659 s on 16 vCPUs (AMD EPYC).", "anneals by molecular dynamics, and relaxations with a learned potential, and not DFT (147 atoms): 47 s on one shared H100.", "rev-vdW-DF2 single point of a molecule in the DFT code, with a search for lower electronic states, 2 runs (3 to 9 atoms): 9 to 26 s each on 8 vCPUs (AMD EPYC, Intel Xeon).", "optB88-vdW single point of a molecule in the DFT code, with a search for lower electronic states, 2 runs (3 to 9 atoms): 16 to 27 s each on 8 vCPUs (AMD EPYC, Intel Xeon).", "HSE06-D3(BJ) single point of a molecule in the DFT code, with a search for lower electronic states, 2 runs (3 to 9 atoms): 10 to 31 s each on 8 vCPUs (AMD EPYC, Intel Xeon).", "ωB97M-V single point of a molecule in the DFT code, with a search for lower electronic states, 2 runs (3 to 9 atoms): 44 to 77 s each on 8 vCPUs (AMD EPYC, Intel Xeon).", "rev-vdW-DF2 single point, with a search for lower electronic states (153 atoms): 77 s on 16 vCPUs (Intel Xeon).", "optB88-vdW single point, with a search for lower electronic states (153 atoms): 99 s on 16 vCPUs (Intel Xeon).", "HSE06-D3(BJ) single point, with a search for lower electronic states (153 atoms): 21 s on one H100.", "ωB97M-V single point, with a search for lower electronic states (153 atoms): 54 s on one H100.", "rev-vdW-DF2 single points on 4 structures in the DFT code, with a search for lower electronic states (156 atoms): 226 s on 16 vCPUs (AMD EPYC).", "optB88-vdW single points on 4 structures in the DFT code, with a search for lower electronic states (156 atoms): 248 s on 16 vCPUs (AMD EPYC).", "HSE06-D3(BJ) single points on 4 structures in the DFT code, with a search for lower electronic states (156 atoms): 2,826 s on 16 vCPUs (Intel Xeon).", "ωB97M-V single points on 4 structures in the DFT code, with a search for lower electronic states (156 atoms): 8,951 s on 16 vCPUs (Intel Xeon).", "r²SCAN+rVV10 force constants by finite differences in the DFT code, 7 runs (147 to 156 atoms): 110 to 3,344 s each on 16 vCPUs (AMD EPYC, Intel Xeon).", "r²SCAN+rVV10 force constants by finite differences in the DFT code, 2 runs (3 to 9 atoms): 57 to 714 s each on 8 vCPUs (AMD EPYC, Intel Xeon)."]}